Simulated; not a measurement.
{"formula": "HfGeO4", "space_group": "I4_1/a", "property": "point defect", "of": {"defect": "Hf on Ge's site"}, "method": {"name": "HSE06 supercell at one k-point, with the atoms relaxed from where r²SCAN left them after a search in PBEsol, and corrected for its size, with r²SCAN's changes of energy in a larger supercell of 192 atoms", "program": "VASP 6.6.1, with our DFT code for the band gap and the permittivities, and pydefect 0.10.1 for the correction", "known_error": "This sort of defect wasn't checked systematically, but donors' levels deeper than 0.1 eV were 0.3 eV from measured ones on average, and anion vacancies' 0.5 eV; those tests had no larger supercell and no relaxation in the hybrid."}, "notes": ["Charges from +4 to −2 were calculated, in a supercell of 96 atoms whose images lie 9.7 Å apart. There, at one mean-value k-point, away from Γ, VASP relaxed 26 defect structures with PBEsol, and then, with r²SCAN, the best at each charge that the defect held. A relaxation stops, often at its first step in the second functional, once it is predicted to gain under 4 meV more in the first or 8 meV in the second, and that gain is counted. One that runs out of steps may have up to 50 meV left. The size correction (after Kumagai and Oba) uses a static permittivity of 13.9 to 17.3 by axis.", "Each charge's spin was chosen at a k-point that splits degenerate levels, and in PBEsol unless another came close there, so a higher one may be the true one. An electron that might trap itself beside it wasn't sought. This Hf has no valence electron left to give once the defect's charge is 0, so at +2 the further holes are on the host's atoms. Only the nearest neighbours are listed, so longer bonds may be left out.", "The remaining notes are on the crystal's structure and ground state.", "The gap in r²SCAN is typically 20 to 30% too narrow, by our tests."], "caution": "Some of these results are doubtful; see the notes after them.", "structure": {"origin_choice": 2, "cell": {"a": 4.854, "c": 10.52}, "sites": [["Hf", "4a", 0, 0.25, 0.125], ["Ge", "4b", 0, 0.25, 0.625], ["O", "16f", 0.1725, 0.0183, 0.2933]], "relaxed_in": "r²SCAN", "starting_structure": "a measured one from the Crystallography Open Database"}, "values": {"host_band_gap_eV": 6.24, "stable_charges": null, "transition_levels": [{"charges": "+3/+2", "above_valence_band_eV": 0.29, "below_conduction_band_eV": 5.95}, {"charges": "+2/0", "above_valence_band_eV": null, "below_conduction_band_eV": null}, {"charges": "0/-2", "above_valence_band_eV": null, "below_conduction_band_eV": null}]}, "ground_state": {"method": "r²SCAN", "program": "our DFT code", "energy_above_hull_meV_per_atom": 0, "magnetic_order": "none"}, "notes_on_the_results": {"notes": ["VASP then relaxed the perfect cell and eight of the defect's structures in HSE06, on the same lattice. The perfect cell's atoms hardly moved. The valence-band top is the perfect cell's highest level, moved by r²SCAN's step from its k-point to the true top. The gap of 6.24 eV is HSE06's by our DFT code on r²SCAN's structure, plus the 0.03 eV by which relaxing widened it at the cell's k-point. These values leave out spin–orbit coupling, which hardly changes the ground state's gap.", "The study in r²SCAN has these doubts. At a charge of −2, but for the move of the conduction-band bottom to HSE06's, electrons are bound hardly more deeply than in the perfect crystal, if at all, and may lie on the host. So that charge isn't counted. A hole traps itself beside it by 0.56 eV, and in the perfect crystal by 0.50 eV, so the defect hardly binds it, and the energy and levels at a charge of +1 aren't counted. Whether a charge more negative than 0 is stable isn't known, since that turns on an energy that this method can't give. The hybrid started only from its structures, so a level beside a charge of +1 and −2 isn't settled here either.", "With r²SCAN, VASP also relaxed the states that are stable or nearly so in a larger supercell, of 192 atoms whose images lie 13.7 Å apart, and corrected them likewise. That changed their energies by +0.13 eV at +2, +0.05 eV at +1, 0.00 eV at 0, +0.01 eV at −1 and +0.01 eV at −2. HSE06 wasn't run in that cell, and its energies at those charges are given the same changes.", "As the Fermi level rises through the gap, the defect's charge seems to go from +3 to +2, then 0, then −2. (+3/+2) lies 0.29 eV above the valence-band top and 5.95 eV below the conduction-band bottom. (+2/0) isn't settled, and came out 0.33 eV above the valence-band top and 5.91 eV below the conduction-band bottom. It takes more than one electron at once, but there the charge +1 lies 0.02 eV higher, so near that a negative U isn't shown. (0/−2) isn't settled, and came out 5.44 eV above the valence-band top and 0.80 eV below the conduction-band bottom. It takes more than one electron at once (negative U), and there the charge −1 lies 0.42 eV higher.", "Counting from the valence-band top, the study from r²SCAN's energies, in HSE06's gap of 6.21 eV on r²SCAN's structure, has (+1/0) at 0.56 eV; (0/−2) at 5.43 eV. That study's energy at a charge of +1 isn't plain r²SCAN's, whose self-interaction tends to spread a carrier. The trapped hole's energy is taken from its orbital, as calculated in the same structure without that carrier. Not all of that study's levels are settled.", "At a charge of 0, it has 4 O at 1.96 Å, where Ge had 4 O at 1.77 Å. At a charge of −2, it has 5 O at 1.96 to 2.29 Å, where Ge had 4 O at 1.77 Å. At a charge of +2, it has 5 O at 1.93 to 2.17 Å, where Ge had 4 O at 1.77 Å, and lies 0.3 Å off the site, and one O atom has moved 1.3 Å off its site, and two O have formed a bond of 1.45 Å. At a charge of +3, with one unpaired electron and 60% of the atoms' spin on one O, it has 5 O at 1.93 to 2.17 Å, where Ge had 4 O at 1.77 Å, and lies 0.3 Å off the site, and one O atom has moved 1.3 Å off its site, and two O have formed a bond of 1.44 Å.", "The defect's own relaxation in HSE06 gained 0.25 eV at +3, 0.05 eV at +2, 0.01 eV at +1, 0.01 eV at 0, 0.02 eV at −1 and 0.02 eV at −2. With self-interaction taken out, the study in r²SCAN traps a hole 0.56 eV from the valence-band top, at a charge of +1. Methods can differ by half an eV or more on such a carrier, even on one structure.", "The following capture's numbers are only for information, and aren't settled, since one of its two states isn't counted as stable. At a charge of −2 the defect can capture a hole from the valence-band top, which frees 5.02 eV. The atoms then move, by 2.3 amu^½ Å in mass-weighted distance, and give 1.29 eV to phonons, so the emission peaks at 3.73 eV. Of that relaxation, 0.22 eV is the correction for the cell's size, mostly for the ions' polarisation beyond it. The motion and its forces are only those within the cell. By the forces that set off that motion, the phonons' mean energy is 69 meV, and so the Huang–Rhys factor is 19. That makes the band 0.71 eV wide at half its height in the cold, and 0.76 eV at 300 K. The two states' parabolas cross 2.7 eV up, which is the classical barrier to capture without light. Any error in HSE06's gap passes into these energies. This capture is at the level (−1/−2), 5.02 eV above the valence-band top and 1.22 eV below the conduction-band bottom. That isn't among the levels above, since the state at a charge of −1 misses being stable by 0.42 eV where it comes nearest. In that state, with one unpaired electron and 36% of the atoms' spin on one Ge, it has 4 O at 1.96 Å, where Ge had 4 O at 1.77 Å.", "At a charge of +4 at least one starting structure didn't settle, or rearranged the whole cell, and is left out. Where Hf has a partly filled d or f shell, its levels are less sure, since its starting structures and spins come from semilocal functionals, and a hybrid too can misplace such a shell. That near the valence-band top, and at so high a charge, (+3/+2) may not lie in the gap at all, given the error of the correction for the cell's size.", "These further numbers aren't settled. A state at a charge of +4 isn't counted, since a carrier is held only weakly or loosely, and a distortion that wasn't calculated might trap it. If it is counted, then by HSE06's own states, at +4, +3, +2, +1, 0, −1 and −2, the uncounted state at a charge of +4 misses being stable by 0.85 eV. The energy of so spread a hole depends on the cell. At its one k-point, the perfect crystal's highest filled level lies 0.05 eV below the valence-band top, and the hole gains up to 0.13 eV by exchange with itself.", "The larger supercell raises the level (+3/+2) by 0.13 eV, or 2% of the gap. That move may be false, since the charge +3 wasn't run there and got no change. HSE06 often makes so wide a gap too narrow, by a few tenths of an eV or, in the widest, by over 2 eV, so levels may lie further from one edge or both than is given, and one just inside the true gap may be missed."]}, "run_times": {"this_property": ["Our DFT code, r²SCAN single point (12 atoms, 75 k-points): 5 s on 4 vCPUs (Intel Xeon 6975P-C).", "Our DFT code, HSE06 single point with band energies (12 atoms, 4×4×4 k-mesh, bands at 2 k-points): 31 s on 16 vCPUs (AMD EPYC).", "Our DFT code, r²SCAN single point with band energies (12 atoms, 147 k-points, bands at 4 k-points): 5 s on 4 vCPUs (Intel Xeon 6975P-C).", "Our DFT code, r²SCAN DFPT Γ-point phonons, permittivity and Born charges with their ground state (12 atoms, 75 k-points, further k-points of its own for the field's response): 48 s on 4 vCPUs (Intel Xeon 6975P-C).", "pydefect, finite-size charge corrections, 43 runs: 1 to 6 s each on 4 vCPUs, summing to 1.9 min.", "Its runs, timed or not, include those on the perfect crystal, and the semilocal search for the defect's structures."]}}